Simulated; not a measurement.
{"formula": "Bi10O12(SeO4)3", "space_group": "C2", "property": "point defect", "of": {"defect": "F on O's site", "site": ["O", "4c", 0.2235, 0.2758, 0.3129]}, "method": {"name": "HSE06 supercell at one k-point, with the atoms held where r²SCAN left them after a search in PBEsol, and corrected for its size", "program": "VASP 6.6.1, with our DFT code for the band gap and the permittivities, and pydefect 0.10.1 for the correction"}, "notes": ["Charges from +1 to −1 were calculated, in a supercell of 74 atoms whose images lie 10.2 Å apart. There, at one mean-value k-point, away from Γ, VASP relaxed 14 defect structures with PBEsol, and then, with r²SCAN, the best at each charge that the defect held. A relaxation stops, often at its first step in the second functional, once it is predicted to gain under 4 meV more in the first or 8 meV in the second, and that gain is counted. One that runs out of steps may have up to 50 meV left. The size correction (after Kumagai and Oba) uses a static permittivity of 20 to 44 by axis. Of three sites it is on the one that is lowest at a charge of +1, by 1.15 and 1.25 eV in PBEsol. Its other charges were started only there, and on another site its levels may differ. Of the 13 sites that O has, only three were calculated.", "Only the nearest neighbours are listed, so longer bonds may be left out.", "In such a compound of Bi, HSE06's gap may be too wide as well as too narrow, and the levels' depths err with it.", "The remaining notes are on the crystal's structure and ground state.", "With spin–orbit coupling a gap in r²SCAN is usually too narrow, so it needn't be nearer the real one than the gap without."], "caution": "Some of these results are doubtful; see the notes after them.", "values": {"host_band_gap_eV": 3.91, "stable_charges": [1, -1], "transition_levels": [{"charges": "+1/-1", "above_valence_band_eV": 1.92, "below_conduction_band_eV": 1.99}]}, "structure": {"cell": {"a": 23.791, "b": 5.706, "c": 8.502, "beta": 97}, "sites": [["Bi", "4c", 0.0347, 0, 0.3156], ["Bi", "4c", 0.077, 0.4985, 0.5877], ["Bi", "4c", 0.1463, 0.4959, 0.2398], ["Bi", "4c", 0.1933, 0.9236, 0.5443], ["Bi", "4c", 0.2412, 0.4961, 0.8152], ["Se", "2a", 0, 0.4875, 0], ["Se", "4c", 0.1304, 0.9728, 0.9177], ["O", "2b", 0, 0.2064, 0.5], ["O", "2b", 0, 0.7231, 0.5], ["O", "4c", 0.0201, 0.3278, 0.8553], ["O", "4c", 0.0526, 0.6543, 0.079], ["O", "4c", 0.0798, 0.9031, 0.7759], ["O", "4c", 0.1007, 0.274, 0.3942], ["O", "4c", 0.1077, 0.7578, 0.4154], ["O", "4c", 0.1127, 0.0972, 0.0794], ["O", "4c", 0.1686, 0.7366, 0.9735], ["O", "4c", 0.1739, 0.1518, 0.8371], ["O", "4c", 0.1771, 0.5726, 0.6336], ["O", "4c", 0.2207, 0.7593, 0.3395], ["O", "4c", 0.2235, 0.2758, 0.3129]], "relaxed_in": "r²SCAN", "starting_structure": "a guess, made by putting other elements into another crystal's structure, and relaxing or resizing it with learned potentials"}, "ground_state": {"method": "r²SCAN", "program": "our DFT code", "energy_above_hull_meV_per_atom": 0, "magnetic_order": "none"}, "notes_on_the_results": {"notes": ["VASP then ran HSE06 on four of the defect's structures and on the perfect cell, with the atoms held. Those are the states that were stable in r²SCAN or might become so, and the hybrid hasn't tested any other charge. The valence-band top is the perfect cell's highest level, moved by r²SCAN's step from its k-point to the true top, and the gap of 3.9 eV is HSE06's by our DFT code. These values leave out spin–orbit coupling, which narrows the ground state's gap by 0.28 eV.", "As the Fermi level rises through the gap, the defect's charge goes from +1 to −1. (+1/−1) lies 1.92 eV above the valence-band top and 1.99 eV below the conduction-band bottom. It takes more than one electron at once (negative U), and there the charge 0 lies 0.93 eV higher.", "Counting from the valence-band top, the study from r²SCAN's energies, in the same gap, has (+1/−1) at 1.79 eV.", "At a charge of +1, it has 2 Bi at 2.25 to 2.39 Å and 1 O at 2.67 Å, where O had 3 Bi at 2.16 to 2.35 Å and 1 O at 2.62 Å (of which 1 Bi is now 2.79 Å away). At a charge of −1, it has 2 Bi at 2.31 to 2.44 Å and 1 O at 2.79 Å, where O had 3 Bi at 2.16 to 2.35 Å and 1 O at 2.62 Å (of which 1 Bi is now 3.16 Å away), and lies 0.3 Å off the site, and one O atom has moved 2.1 Å towards the defect's site.", "At a charge of −1, HSE06 leaves a force of 0.8 eV/Å, net of any in the perfect cell, on an atom, so that state might gain up to some tenths of an eV by relaxing.", "The remaining notes are on the crystal's structure and ground state.", "The ground state's band edges weren't searched for again with spin–orbit coupling, so its gap with that may be too wide.", "Without spin–orbit coupling, a wide gap in r²SCAN of an oxide of Bi is typically within about 10% of the measured edge of absorption."], "on_the_method": {"known_error": "Twenty donors' levels were 0.13 eV from measured ones on average, but the eight deeper than 0.1 eV were 0.3 off and the worst 1.2."}}, "run_times": {"this_property": ["Our DFT code, r²SCAN single point, 2 runs (37 atoms): 15 s (25 k-points) and 37 s (80 k-points) on 16 vCPUs (AMD EPYC).", "Our DFT code, HSE06 single point with band energies (37 atoms, 15 k-points, bands at 6 k-points): 19 min on 16 vCPUs (Intel Xeon).", "Our DFT code, r²SCAN single point with band energies (37 atoms, 36 k-points, bands at 4 k-points): 30 s on 16 vCPUs (Intel Xeon).", "Our DFT code, r²SCAN DFPT Γ-point phonons, permittivity and Born charges with their ground state (37 atoms, 25 k-points, further k-points of its own for the field's response): 4.6 min on 16 vCPUs (AMD EPYC).", "Our DFT code, r²SCAN DFPT Γ-point phonons with their ground state (37 atoms, 80 k-points): 14 min on 16 vCPUs (AMD EPYC).", "pydefect, finite-size charge corrections, 23 runs: 2 to 3 s each on 4 vCPUs (Intel Xeon), summing to 48 s.", "Its runs, timed or not, include those on the perfect crystal, and the semilocal search for the defect's structures."]}}